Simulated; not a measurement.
{"formula": "Ni3Ir", "space_group": "Cmmm", "property": "Bader charges", "method": {"name": "r²SCAN, with Bader's analysis of the density", "program": "our DFT code", "known_error": "In our tests on over 100 crystals, our DFT code's and VASP's mean charges of an element differed by 0.01 e in the median, and by about 0.3 e at most, in perchlorates, where our DFT code's match a calculation with all the electrons."}, "notes": ["A Bader charge is not an oxidation state: in a salt it's usually smaller, and in an alloy it also counts how the atoms share the space.", "Our own script averages the atoms' charges, and gives any maximum of the density on a bond between two like atoms of a non-metal or metalloid to those atoms.", "Electrons between the atoms, as in an electride, count as an atom's unless the density has a maximum there.", "The values leave out spin–orbit coupling.", "The remaining notes are on the crystal's structure and ground state.", "r²SCAN can give a metal moments that are too large, or that the real one lacks, and can choose the wrong order."], "structure": {"cell": {"a": 5.099, "b": 7.168, "c": 2.56}, "sites": [["Ni", "2a", 0, 0, 0], ["Ni", "4f", 0.25, 0.25, 0.5], ["Ir", "2b", 0.5, 0, 0]], "relaxed_in": "r²SCAN", "starting_structure": "a calculated one from the Alexandria database"}, "values": {"mean_charges_e": {"Ni": 0.16, "Ir": -0.47}, "mean_basin_volumes_Å3": {"Ni": 10.4, "Ir": 15.6}}, "ground_state": {"method": "r²SCAN", "program": "our DFT code", "energy_above_hull_meV_per_atom": 25, "magnetic_order": "ferromagnetic"}, "notes_on_the_results": {"notes": ["The remaining notes are on the crystal's structure and ground state.", "Another structure of this formula, one from Alexandria in space group Pnma, lies 10 meV per atom below the crystal."]}, "run_times": {"this_property": ["Our DFT code, r²SCAN single point with Bader charges (4 atoms, 4,394 k-points, spin-polarised): 44 s on 16 vCPUs (AMD EPYC)."]}}